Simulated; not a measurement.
{"formula": "Ho2ReC2", "space_group": "Pnma", "property": "vacancy", "of": {"defect": "C vacancy", "site": ["C", "4c", 0.3225, 0.25, 0.049], "charge": 0}, "method": {"name": "r²SCAN supercell, relaxed in a fixed cell", "program": "our DFT code", "known_error": "In 25 pure metals the vacancy's energy was 0.3 eV from the measured one on average and up to 1.1 eV off; no alloy or metallic compound was checked, and of magnetic compounds only two oxides, whose O vacancies were 0.3 and 0.9 eV too high."}, "notes": ["It is in a supercell of 80 atoms that repeats every 11.8 Å.", "The 4f electrons of Ho are held in the core, so their moments are left out, and their number can't change beside a vacancy.", "In the compound the chemical potential of C is at most its element's, and wherever it is lower, the vacancy costs less by as much.", "An element's sites are numbered in the order in which the structure lists them.", "The values leave out spin–orbit coupling.", "The remaining notes are on the crystal's structure and ground state.", "Ho is calculated as trivalent, with its 4f electrons held in the core, so their moment and levels are left out. Its PAW file is pslibrary's, regenerated with an added f projector that was set by agreement with VASP.", "The ground state's values with spin–orbit coupling are our DFT code's without it, plus the changes that VASP finds in r²SCAN, since our DFT code can't add it with our PAW files that hold 4f electrons in the core."], "structure": {"cell": {"a": 6.526, "b": 5.073, "c": 9.798}, "sites": [["Ho", "4c", 0.0334, 0.25, 0.216], ["Ho", "4c", 0.1793, 0.25, 0.5565], ["Re", "4c", 0.2202, 0.25, 0.8662], ["C", "4c", 0.3225, 0.25, 0.049], ["C", "4c", 0.4528, 0.25, 0.7409]], "relaxed_in": "r²SCAN", "starting_structure": "a calculated one from the Materials Project"}, "values": {"formation_energy_with_its_atom_put_in_its_element_eV": 1.61, "the_same_with_no_atom_moved_eV": 1.82, "element_as": "graphite (space group P6_3/mmc)", "change_of_net_moment_without_4f_moments_muB": 0.0}, "ground_state": {"method": "r²SCAN", "program": "our DFT code", "energy_above_hull_meV_per_atom": 0, "magnetic_order_without_4f_moments": "none"}, "notes_on_the_results": {"notes": ["Of the sites that DFT relaxed, the cheapest is C1.", "Relaxing moves the nearest atom, Re, by 0.06 Å outwards.", "A learned potential (PET-OMat) gave DFT its first guess, and found no other low minimum by pushing the atoms around this vacancy. A further site was relaxed only with that potential, which puts C2 higher, though it can misrank them."]}, "run_times": {"this_property": ["The learned potential PET-OMat, relaxations of a supercell with a vacancy (79 atoms, 2 defect positions): 33 s on 16 vCPUs (Intel Xeon).", "Our DFT code, r²SCAN relaxation in a fixed cell, 2 runs (16 k-points): 2.3 min (80 atoms, 5 steps) and 2.8 min (79 atoms, 6 steps) on 16 vCPUs (Intel Xeon).", "Our DFT code, r²SCAN single point, 5 runs: from 56 s (20 atoms, 500 k-points) to 7.3 min (79 atoms, 16 k-points, spin-polarised) on 16 vCPUs (Intel Xeon), summing to 19 min.", "Our DFT code, r²SCAN single point (20 atoms, 64 k-points): 27 s on 4 vCPUs (Intel Xeon).", "Together these used 6.5 vCPU-hours.", "Its runs, timed or not, include those on the perfect crystal, but not any shared ones behind its element's energy."]}}